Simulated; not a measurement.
{"material": "amorphous SiO₂/largely crystalline HfO₂ with an oxide layer of 75% Mo and 25% Pb", "family": "dipole layers between amorphous silica and largely crystalline hafnia", "design": {"dopant": "Mo", "codopant": "Pb", "share": 25}, "added_cations_1e14_per_cm2": {"Mo": 5.44, "Pb": 1.81}, "method": "Learned potentials made this structure. NEP89 quenched the two films, and PET-MAD relaxed them, and then, with every mass set to 25 u, melted the middle of the stack at 5000 K, held it at 3200 K for 4.5 ps, cooled it to 1400 K in 9 ps and then to 100 K, and relaxed it. r²SCAN at 500 eV (PAW, Γ point, dipole correction) then relaxed it for up to 12 steps, towards 0.12 eV/Å. Atoms tagged 0 stayed where the potentials put them, and those tagged 2 moved as one body. The undoped stacks' and crystalline oxides' values were calculated beforehand in the DFT code, with the same PAW files. A threshold shift is the vacuum step of a blank, which is the same stack with a layer of HfO₂, less this stack's.", "check_against_measurements": "This method missed its check: for six elements, differences between mean shifts were 0.32 V off, where 0.25 was allowed and predicting no change gives 0.44. That supports a large change's direction, and not its size. The other quantities are unchecked. No measured shift was compared for Mo. No measured shift was compared for Pb.", "limits": "There is no silicon channel, gate metal or fixed charge, and the layer was put at the interface by hand. The potentials have no explicit long-range electrostatics. PET-MAD's energies favour large dipoles more than r²SCAN's do, so it probably exaggerates differences between layers. The slab's free faces can set its gap. The melt's height is fixed by an assumed volume for each oxide, which the added thickness mostly repeats.", "note": "This is one small glass. Its step scatters from glass to glass by 0.6 to 1.2 V, depending on the layer, so only the mean of many is a prediction. A state's shares are as the DFT code divides it among the atoms, and another division would give other shares.", "zero_of_the_shifts": "The blank only adds HfO₂ to HfO₂, which should shift nothing, yet its vacuum step lies 0.26 ± 0.05 V from that of the stack with no layer, for an unknown cause. So the zero of these shifts is unsure by about that much, and those from the blank were mostly more negative than the measured ones.", "threshold_shift_of_all_cells_V": {"mean": -0.467, "standard_error": 0.072, "cells": 124, "mean_from_the_stack_with_no_layer": -0.209}, "r2SCAN": {"vacuum_step_hafnia_less_silica_eV": -1.204, "slab_gap_eV": 2.423, "highest_filled_state_shares": {"O": 0.95, "Si": 0.0, "Hf": 0.05, "Mo": 0.0, "Pb": 0.0}, "lowest_empty_state_shares": {"O": 0.39, "Si": 0.01, "Hf": 0.02, "Mo": 0.58, "Pb": 0.0}, "threshold_shift_V": -0.341, "largest_force_left_eV_per_angstrom": 0.09, "dopants": {"Mo": {"effective_coordination_number": 3.99, "oxygen_bond_angstrom": 1.795, "share_of_its_oxygens_on_Si": 0.12, "share_of_its_oxygens_on_Hf": 0.46}, "Pb": {"effective_coordination_number": 2.95, "oxygen_bond_angstrom": 2.334, "share_of_its_oxygens_on_Si": 0.43, "share_of_its_oxygens_on_Hf": 0.29}}, "Si_O_Si_bridges": 44, "oxygens_on_one_Si": 8, "O_O_bonds": 0}, "structure_from_the_learned_potentials": {"cell_angstrom": [10.5, 10.5, 31.0], "elements": "O Si Si Si O O O Si O O O O O O O Si O O Si Si O O Si O O Si O O Si O Si O Si O Si O O O Si O O O O O Si Si O O O Si O O O O Si O O Si O O O O O Si O Si O Si Si Si O O O O O Hf O Hf O O Hf Hf Hf Hf Hf O O O Hf O O O O Hf O Hf O O O O O O O O O O O O O Hf O Hf Hf O Hf Hf O O O O Hf Hf O O O Hf O O Hf O Hf Hf Hf O O O Hf O O O O Hf O O Mo O O O O O O O O O O Pb O O O Mo O O O O Pb O O Mo Mo O Mo Mo", "tags": "1110101001101010110001001000111010000111111011110110101010000101001110101111211111112121212222212212122212221221222111112111222111222211221221211111111111111111111111111111", "positions_angstrom": [[1.337, 8.68, 12.844], [6.344, 9.477, 10.743], [1.936, 7.303, 12.221], [6.634, 8.382, 7.743], [3.708, 1.075, 15.697], [3.826, 2.789, 9.058], [7.666, 9.454, 11.66], [9.465, 2.589, 8.51], [0.504, 2.255, 8.046], [5.411, 2.719, 18.713], [1.621, 7.334, 10.596], [0.215, 10.23, 8.004], [5.3, 8.541, 11.566], [9.564, 5.928, 6.323], [5.754, 0.488, 10.791], [0.152, 10.073, 6.368], [0.271, 3.239, 12.063], [6.416, 3.008, 11.007], [8.408, 1.641, 6.074], [4.251, 2.934, 7.518], [5.741, 6.997, 7.744], [5.887, 1.739, 13.215], [5.97, 5.375, 7.665], [7.142, 5.053, 6.602], [6.792, 5.603, 11.533], [5.689, 0.572, 6.336], [8.088, 7.968, 7.199], [10.138, 7.206, 8.633], [0.141, 1.796, 11.216], [1.301, 5.786, 12.617], [6.055, 4.544, 10.628], [8.391, 1.663, 7.708], [3.502, 3.47, 10.484], [6.766, 9.087, 9.185], [2.854, 0.858, 6.381], [1.548, 0.157, 5.709], [4.211, 0.313, 5.666], [1.3, 1.143, 10.223], [0.061, 7.038, 10.158], [7.535, 4.727, 13.933], [4.454, 4.747, 10.766], [9.431, 9.227, 13.494], [2.029, 4.088, 10.542], [4.683, 4.481, 7.218], [0.396, 9.914, 13.409], [4.829, 8.024, 13.07], [5.864, 6.888, 13.644], [9.448, 2.168, 10.117], [3.076, 2.492, 6.456], [10.249, 4.044, 18.426], [10.278, 5.473, 10.569], [6.43, 4.784, 9.101], [9.719, 8.118, 10.996], [9.149, 4.119, 8.114], [7.115, 6.005, 13.068], [2.651, 0.53, 7.992], [3.457, 7.243, 12.696], [9.586, 7.378, 7.1], [9.504, 0.503, 5.675], [8.792, 3.213, 5.675], [6.974, 1.133, 5.485], [3.925, 2.31, 11.56], [6.045, 9.573, 6.83], [5.49, 1.834, 11.63], [5.433, 1.809, 7.372], [8.686, 4.574, 6.62], [0.12, 0.674, 12.373], [8.767, 8.443, 12.257], [0.848, 4.67, 11.49], [1.196, 0.878, 8.625], [10.127, 7.801, 20.008], [10.424, 8.464, 6.203], [8.485, 2.514, 21.87], [4.953, 5.054, 21.492], [1.27, 5.075, 21.583], [8.33, 6.683, 20.143], [10.143, 1.181, 23.7], [3.118, 3.95, 21.361], [4.86, 7.789, 21.86], [6.601, 5.466, 16.729], [6.834, 3.805, 17.958], [10.082, 3.906, 21.422], [10.149, 9.243, 21.423], [6.555, 9.231, 21.412], [6.643, 4.96, 25.088], [7.686, 2.89, 19.686], [4.894, 8.912, 25.453], [5.038, 2.517, 21.651], [4.895, 7.544, 23.982], [1.394, 7.827, 21.868], [3.139, 3.709, 23.503], [6.643, 6.427, 23.694], [10.146, 3.709, 23.506], [10.143, 4.958, 25.091], [3.141, 1.18, 23.697], [4.692, 1.27, 19.883], [4.89, 3.662, 25.453], [1.396, 8.908, 25.454], [5.878, 8.344, 16.56], [10.142, 6.428, 23.698], [3.131, 7.789, 19.975], [1.395, 3.662, 25.465], [1.392, 0.851, 25.515], [8.393, 0.855, 25.514], [10.138, 0.263, 19.909], [8.389, 6.106, 25.512], [6.65, 3.707, 23.505], [4.894, 0.853, 25.507], [6.666, 5.228, 19.552], [4.894, 2.294, 23.982], [6.65, 8.957, 23.499], [1.436, 1.285, 20.108], [1.392, 7.543, 23.98], [1.392, 6.105, 25.512], [8.394, 7.545, 23.98], [1.39, 6.608, 20.189], [1.393, 10.346, 21.609], [8.564, 2.014, 14.557], [10.382, 2.814, 19.576], [8.277, 7.25, 18.113], [10.143, 10.205, 25.086], [3.133, 9.206, 21.387], [1.293, 2.532, 21.812], [3.472, 3.678, 16.99], [3.145, 6.429, 23.698], [6.645, 10.208, 25.084], [10.145, 8.958, 23.498], [8.462, 0.896, 18.147], [6.704, 3.879, 21.333], [8.344, 7.828, 21.849], [1.392, 2.296, 23.989], [8.395, 2.298, 23.987], [3.142, 10.205, 25.084], [8.398, 3.663, 25.464], [8.368, 10.292, 21.418], [4.844, 10.324, 21.491], [3.142, 4.957, 25.089], [6.647, 1.179, 23.695], [10.049, 5.26, 19.565], [4.895, 6.105, 25.515], [8.396, 8.912, 25.456], [4.805, 6.527, 20.083], [3.142, 8.957, 23.497], [4.946, 0.039, 17.729], [4.607, 9.784, 16.185], [8.379, 5.123, 21.535], [4.314, 6.258, 17.969], [8.375, 7.234, 15.437], [1.502, 2.748, 15.185], [0.901, 10.384, 14.846], [3.025, 5.285, 19.851], [6.532, 7.803, 19.97], [1.12, 4.175, 17.606], [1.539, 6.713, 18.095], [6.559, 0.213, 15.451], [9.486, 4.222, 14.831], [6.41, 2.893, 16.092], [8.344, 7.023, 12.846], [4.663, 9.147, 14.239], [2.522, 2.246, 16.44], [2.651, 6.023, 15.755], [8.924, 3.914, 17.495], [1.601, 1.267, 17.702], [6.65, 0.403, 19.942], [0.773, 9.583, 16.838], [3.036, 2.566, 19.935], [3.03, 0.054, 19.743], [2.752, 5.574, 17.368], [8.362, 1.127, 19.824], [3.089, 9.044, 16.526], [6.856, 1.78, 14.797], [7.235, 7.124, 16.684]]}, "structure_after_r2SCAN": {"cell_angstrom": [10.5, 10.5, 31.0], "elements": "O Si Si Si O O O Si O O O O O O O Si O O Si Si O O Si O O Si O O Si O Si O Si O Si O O O Si O O O O O Si Si O O O Si O O O O Si O O Si O O O O O Si O Si O Si Si Si O O O O O Hf O Hf O O Hf Hf Hf Hf Hf O O O Hf O O O O Hf O Hf O O O O O O O O O O O O O Hf O Hf Hf O Hf Hf O O O O Hf Hf O O O Hf O O Hf O Hf Hf Hf O O O Hf O O O O Hf O O Mo O O O O O O O O O O Pb O O O Mo O O O O Pb O O Mo Mo O Mo Mo", "tags": "1110101001101010110001001000111010000111111011110110101010000101001110101111211111112121212222212212122212221221222111112111222111222211221221211111111111111111111111111111", "positions_angstrom": [[1.359, 8.64, 12.811], [6.324, 9.424, 10.726], [1.917, 7.252, 12.181], [6.634, 8.382, 7.743], [3.66, 0.726, 15.323], [3.826, 2.789, 9.058], [7.651, 9.545, 11.641], [9.465, 2.589, 8.51], [0.504, 2.255, 8.046], [5.476, 2.613, 18.893], [1.595, 7.295, 10.567], [0.215, 10.23, 8.004], [5.4, 8.351, 11.523], [9.564, 5.928, 6.323], [5.55, 0.347, 10.752], [0.152, 10.073, 6.368], [0.254, 3.221, 12.032], [6.324, 2.858, 10.896], [8.408, 1.641, 6.074], [4.251, 2.934, 7.518], [5.741, 6.997, 7.744], [5.819, 1.563, 13.112], [5.97, 5.375, 7.665], [7.142, 5.053, 6.602], [6.878, 5.392, 11.516], [5.689, 0.572, 6.336], [8.088, 7.968, 7.199], [10.138, 7.206, 8.633], [0.128, 1.774, 11.199], [1.251, 5.764, 12.601], [6.047, 4.432, 10.6], [8.391, 1.663, 7.708], [3.466, 3.463, 10.477], [6.766, 9.087, 9.185], [2.854, 0.858, 6.381], [1.548, 0.157, 5.709], [4.211, 0.313, 5.666], [1.297, 1.135, 10.221], [0.028, 7.036, 10.155], [7.708, 4.677, 13.883], [4.459, 4.698, 10.791], [9.44, 9.183, 13.456], [2.002, 4.107, 10.514], [4.683, 4.481, 7.218], [0.402, 9.871, 13.355], [4.853, 7.808, 12.973], [5.834, 6.654, 13.58], [9.437, 2.153, 10.11], [3.076, 2.492, 6.456], [10.185, 3.633, 18.045], [10.223, 5.475, 10.573], [6.43, 4.784, 9.101], [9.711, 8.165, 10.956], [9.149, 4.119, 8.114], [7.179, 5.896, 13.014], [2.651, 0.53, 7.992], [3.447, 7.123, 12.588], [9.586, 7.378, 7.1], [9.504, 0.503, 5.675], [8.792, 3.213, 5.675], [6.974, 1.133, 5.485], [3.83, 2.272, 11.543], [6.045, 9.573, 6.83], [5.368, 1.726, 11.549], [5.433, 1.809, 7.372], [8.686, 4.574, 6.62], [0.105, 0.646, 12.35], [8.73, 8.476, 12.199], [0.81, 4.661, 11.462], [1.196, 0.878, 8.625], [10.045, 7.366, 19.636], [10.424, 8.464, 6.203], [8.376, 2.003, 21.436], [4.842, 4.613, 21.063], [1.133, 4.626, 21.176], [8.229, 6.251, 19.801], [10.017, 0.716, 23.294], [3.0, 3.506, 20.971], [4.741, 7.361, 21.454], [6.632, 5.192, 16.41], [6.8, 3.51, 17.661], [9.93, 3.463, 21.022], [10.061, 8.805, 21.034], [6.453, 8.823, 21.026], [6.517, 4.495, 24.682], [7.812, 2.542, 19.236], [4.768, 8.447, 25.046], [4.849, 2.068, 21.368], [4.768, 7.079, 23.576], [1.299, 7.376, 21.467], [3.012, 3.244, 23.096], [6.516, 5.962, 23.288], [10.02, 3.244, 23.099], [10.016, 4.493, 24.685], [3.014, 0.715, 23.291], [4.577, 0.847, 19.523], [4.764, 3.198, 25.047], [1.269, 8.443, 25.048], [5.722, 8.12, 16.524], [10.016, 5.963, 23.292], [3.022, 7.35, 19.565], [1.268, 3.197, 25.059], [1.266, 0.386, 25.109], [8.266, 0.39, 25.108], [10.049, -0.172, 19.506], [8.263, 5.641, 25.106], [6.524, 3.242, 23.099], [4.768, 0.388, 25.101], [6.624, 4.914, 19.181], [4.767, 1.829, 23.575], [6.524, 8.492, 23.093], [1.337, 0.862, 19.74], [1.266, 7.078, 23.573], [1.265, 5.64, 25.106], [8.267, 7.08, 23.574], [1.282, 6.159, 19.796], [1.283, 9.904, 21.238], [8.498, 1.805, 14.436], [10.383, 2.417, 19.169], [8.255, 6.942, 17.808], [10.016, 9.74, 24.679], [3.015, 8.76, 20.987], [1.191, 2.086, 21.422], [3.409, 3.172, 16.756], [3.018, 5.964, 23.292], [6.519, 9.744, 24.678], [10.019, 8.493, 23.092], [8.348, 0.452, 17.781], [6.502, 3.361, 20.834], [8.226, 7.395, 21.463], [1.266, 1.831, 23.582], [8.268, 1.833, 23.58], [3.016, 9.74, 24.678], [8.272, 3.198, 25.057], [8.282, 9.844, 21.005], [4.725, 9.9, 21.074], [3.015, 4.492, 24.683], [6.52, 0.714, 23.288], [9.944, 4.847, 19.162], [4.768, 5.64, 25.109], [8.27, 8.447, 25.049], [4.705, 6.115, 19.697], [3.016, 8.492, 23.091], [4.851, -0.026, 17.495], [4.524, 9.52, 16.016], [8.242, 4.641, 21.135], [4.276, 5.798, 17.597], [8.174, 7.254, 15.197], [1.54, 2.51, 14.771], [0.913, 10.312, 14.801], [2.906, 4.841, 19.448], [6.421, 7.43, 19.571], [1.025, 3.782, 17.182], [1.489, 6.288, 17.684], [6.597, -0.13, 15.262], [9.62, 3.939, 14.673], [6.208, 2.515, 15.956], [8.246, 7.054, 12.693], [4.658, 8.927, 14.142], [2.423, 1.845, 16.057], [2.647, 5.48, 15.383], [8.861, 3.547, 17.094], [1.481, 0.89, 17.343], [6.56, 0.081, 19.62], [0.646, 9.276, 16.686], [2.941, 2.129, 19.535], [2.904, -0.388, 19.358], [2.697, 5.119, 17.021], [8.292, 0.714, 19.457], [3.026, 8.787, 16.406], [6.81, 1.465, 14.659], [7.121, 6.899, 16.463]]}, "run_times": ["melt and quench of 2 cells with the learned potential PET-MAD, 64 runs (172 atoms): 2,298 to 9,386 s each on 4 vCPUs (AMD EPYC, Intel Xeon).", "r²SCAN relaxation, 128 runs (172 atoms): 112 to 1,208 s each on 16 vCPUs (AMD EPYC, Intel Xeon).", "HSE06 single point, 4 runs (172 atoms): 526 to 946 s each on 16 vCPUs (AMD EPYC, Intel Xeon)."]}